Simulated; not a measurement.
{"formula": "Pd15InBi4", "space_group": "P4/mmm", "property": "Bader charges", "method": {"name": "r²SCAN, with Bader's analysis of the density", "program": "our DFT code", "known_error": "In our tests on over 100 crystals, our DFT code's and VASP's mean charges of an element differed by 0.01 e in the median, and by about 0.3 e at most, in perchlorates, where our DFT code's match a calculation with all the electrons."}, "notes": ["Sites are numbered by element in the order of the structure's list, and are given only where an element's atoms differ by 0.05 e or more.", "A Bader charge is not an oxidation state: in a salt it's usually smaller, and in an alloy it also counts how the atoms share the space.", "Our own script averages the atoms' charges, and gives any maximum of the density on a bond between two like atoms of a non-metal or metalloid to those atoms.", "Electrons between the atoms, as in an electride, count as an atom's unless the density has a maximum there.", "The values leave out spin–orbit coupling."], "structure": {"cell": {"a": 4.09, "c": 20.296}, "sites": [["Pd", "1a", 0, 0, 0], ["Pd", "2e", 0, 0.5, 0.5], ["Pd", "2g", 0, 0, 0.1994], ["Pd", "2g", 0, 0, 0.3993], ["Pd", "4i", 0, 0.5, 0.096], ["Pd", "4i", 0, 0.5, 0.2982], ["In", "1c", 0.5, 0.5, 0], ["Bi", "2h", 0.5, 0.5, 0.194], ["Bi", "2h", 0.5, 0.5, 0.3983]], "relaxed_in": "r²SCAN", "starting_structure": "a calculated one from the Alexandria database"}, "values": {"mean_charges_e": {"Pd": -0.23, "In": 0.82, "Bi": 0.67}, "charges_of_unlike_sites_e": {"Pd1": -0.26, "Pd2": -0.22, "Pd3": -0.23, "Pd4": -0.22, "Pd5": -0.27, "Pd6": -0.21}, "mean_basin_volumes_Å3": {"Pd": 16.6, "In": 15.0, "Bi": 18.7}}, "ground_state": {"method": "r²SCAN", "program": "our DFT code", "energy_above_hull_meV_per_atom": 16, "magnetic_order": "none"}, "run_times": {"this_property": ["Our DFT code, r²SCAN single point with Bader charges (20 atoms, 676 k-points): 43 s on 16 vCPUs (Intel Xeon)."]}}